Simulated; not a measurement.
{"formula": "RbAgPuBr6", "space_group": "P-31c", "property": "magnetic ground state among collinear orders", "method": {"name": "r²SCAN+rVV10", "program": "dft", "known_error": "On compounds of Ce, Yb and the actinides in our tests, it told rightly whether a magnet has a net moment or is an antiferromagnet in 29 of 41, and gave moments to 30 of 43 that have no magnetic order."}, "notes": ["The moments are spins alone, and a site's is that within a sphere whose radius is about 0.4 of its atom's shortest bond.", "The values with spin–orbit coupling rest on a further run, with no atom moved and the spins started along c. All the others leave it out. A small change in an actinide's spin doesn't show that the coupling matters little.", "A partly filled 5f shell has several states in r²SCAN, and a calculation can end in one that is up to 0.1 eV per atom above the lowest, with another gap and another ranking of the magnetic orders.", "The moments on plutonium are the spins alone, without the orbital moment, which opposes the spin and is usually as large or larger. The real moments on plutonium, and their order, may be quite different, or they may vanish. With five 5f electrons plutonium's real moment is about 1 μB at most, and with six it is zero, so a larger spin here doesn't mean a larger real moment.", "r²SCAN puts the filled 5f levels of plutonium too high and the empty ones too low, so the real gap may be much wider than r²SCAN's, as it was by 1.5 to 2 eV in our tests of three dioxides.", "The ground state's two gaps alone don't show whether spin–orbit coupling has inverted the bands."], "caution": "Some of these results are doubtful; see the notes after them.", "structure": {"cell": {"a": 7.184, "c": 14.875}, "sites": [["Rb", "2b", 0, 0, 0], ["Ag", "2c", "1/3", "2/3", 0.25], ["Pu", "2d", "2/3", "1/3", 0.25], ["Br", "12i", 0.0086, 0.3683, 0.6409]], "relaxed_in": "r²SCAN+rVV10", "starting_structure": "a calculated one from the Alexandria database"}, "values": {"magnetic_order": "antiferromagnetic", "kind_of_order_is_decided_in_this_method": false, "net_moment_μB_per_formula_unit": 0.0, "site_moments_μB": {"Pu": [4.05, -4.05], "Br": [0.04, -0.04]}, "with_spin_orbit": {"sizes_of_spin_moments_μB": {"Pu": 3.83}}, "without_it_on_the_same_k_points": {"sizes_of_spin_moments_μB": {"Pu": 4.05}}, "list_of_orders_from_another_structure_or_filling": [{"order": "spins opposed in 2/3 of the Pu–Pu pairs at 7.15 Å and 1/3 at 8.62 Å", "energy_meV_per_magnetic_atom": -194}, {"order": "spins opposed in 2/3 of the Pu–Pu pairs at 7.15 Å and half at 8.62 Å", "energy_meV_per_magnetic_atom": -194}, {"order": "spins opposed in 2/3 of the Pu–Pu pairs at 7.15 Å and 2/3 at 8.62 Å", "energy_meV_per_magnetic_atom": -194}, {"order": "the ground state's order (spins opposed in none of the Pu–Pu pairs at 7.15 Å and all at 8.62 Å)", "energy_meV_per_magnetic_atom": -0.2}, {"order": "parallel spins", "energy_meV_per_magnetic_atom": 0}]}, "ground_state": {"method": "r²SCAN+rVV10", "program": "dft", "energy_above_hull_meV_per_atom": 40}, "notes_on_the_results": {"notes": ["By their coarse meshes of k-points, the list's energies can be several meV off.", "The magnetic order is undecided, since the lowest states are too close to rank with confidence. One of them has a net moment of 4.0 μB per formula unit, and the values are for another. Spins are parallel out to 7.18 Å, and opposed in all of the Pu–Pu pairs at 8.52 Å and in all at 11.14 Å. The spins form alternating (001) layers, 7.4 Å apart. With its spins parallel, the net moment is 4.00 μB per formula unit, which counts the spin outside the spheres too.", "This is the lowest state found from six collinear starts. The list's distances and energies, per Pu, are from rougher runs with fewer k-points, on the structure to which parallel spins first relaxed. With the two compared states relaxed and with the full k-points, this state lies within 0.1 meV per Pu of parallel spins. The order that is lowest in the list ends 1.1 meV per Pu above this one. The list leaves out further states, from −0.1 up.", "Parallel spins gain 210 meV per Pu by a distortion that changes the crystal's symmetry, to which an opposed order led, and the comparison allows for that. Much of that gain may come from another filling of the f orbitals, and not from the atoms' moves.", "A distortion to a lower symmetry strains the crystal by up to 1.3% and shifts atoms by up to 0.05 Å, which is averaged out in the structure that is given.", "The list is from before parallel spins gained 210 meV per Pu, so its differences hold much of that gain, and aren't couplings of the spins."]}}